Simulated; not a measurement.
{"formula": "Sr4BiI5", "space_group": "C2/m", "property": "point defect", "of": {"defect": "O on I's site", "site": ["I", "4i", 0.3278, 0, 0.6485]}, "method": {"name": "r²SCAN+rVV10 supercell at one k-point, searched from several starting structures in PBEsol, corrected for its size, and set against HSE06's band edges", "program": "VASP 6.6.1, with our DFT code for the band edges and the permittivity, and pydefect 0.10.1 for the correction", "known_error": "Twenty-four acceptors' levels were 0.26 eV from measured ones on average, and mostly too deep; formation energies were 0.5 eV off for Schottky and Frenkel pairs, nearly all in halides, and a like calculation of neutral oxygen vacancies was 0.8 eV off."}, "notes": ["Only the nearest neighbours are listed, so longer bonds may be left out.", "The remaining notes are on the crystal's structure and ground state.", "Without spin–orbit coupling, the gap in r²SCAN+rVV10 of a compound of Pb, Bi or Po can be far wider than the real one, as it is in PbTe and Bi₂Te₃.", "With spin–orbit coupling a gap in r²SCAN+rVV10 is usually too narrow, so it needn't be nearer the real one than the gap without."], "caution": "Some of these results are doubtful; see the notes after them.", "values": {"stable_charges": null, "transition_levels": null, "formation_energy_with_fermi_level_at_valence_band_top_eV": null, "formation_energy_with_fermi_level_in_mid_gap_eV": null}, "structure": {"cell": {"a": 20.584, "b": 4.78, "c": 9.294, "beta": 106.03}, "sites": [["Sr", "4i", 0.1651, 0, 0.1063], ["Sr", "4i", 0.4955, 0, 0.7559], ["Bi", "2a", 0, 0, 0], ["I", "2c", 0, 0, 0.5], ["I", "4i", 0.3322, 0, 0.1509], ["I", "4i", 0.3278, 0, 0.6485]], "relaxed_in": "r²SCAN+rVV10", "starting_structure": "a calculated one from the Open Quantum Materials Database"}, "ground_state": {"method": "r²SCAN+rVV10", "program": "our DFT code", "energy_above_hull_meV_per_atom": 7, "magnetic_order": "none"}, "notes_on_the_results": {"notes": ["Charges from +1 to −1 were calculated, in a supercell of 50 atoms whose images lie 12.5 Å apart. There, at one mean-value k-point, away from Γ, VASP relaxed twelve defect structures with PBEsol, and then, with r²SCAN+rVV10, the best at each charge that the defect held. A relaxation stops, often at its first step in the second functional, once it is predicted to gain under 4 meV more in the first or 8 meV in the second, and that gain is counted. One that runs out of steps may have up to 50 meV left. The size correction (after Kumagai and Oba) uses a static permittivity of 6.2 to 8.0 by axis. Of three sites it is on the one that is lowest at a charge of −1, by 0.33 and 1.19 eV in PBEsol. Its other charges were started only there, and on another site its levels may differ.", "The band edges are HSE06's, by our DFT code, 2.0 eV apart. Aligned by the mean electrostatic potential, HSE06's valence-band top lies 0.19 eV below r²SCAN+rVV10's, and its conduction-band bottom 0.18 eV above r²SCAN+rVV10's, whose gap is 1.61 eV with the supercell's settings. These values leave out spin–orbit coupling, which narrows the ground state's gap by 0.28 eV. Unless it is said below, a deep level stays put while those edges move, so its depth changes by that edge's shift.", "The defect's levels aren't settled, since at a charge of +1 a run didn't finish or didn't settle.", "The study goes on without counting those runs of the defect, so none of the numbers below is settled. As the Fermi level rises through the gap, the defect's charge goes from 0 to −1. (0/−1) lies 0.55 eV above the valence-band top and 1.44 eV below the conduction-band bottom: its hole traps itself on a pair of Bi that were 4.82 Å apart. That comes from the closed shell's own orbital, counted from the band edge, which avoids the self-interaction that spreads such a carrier. This level moves with that edge, so HSE06's shift is no part of its depth.", "At a charge of −1, it has 3 Sr at 2.28 Å, where I had 3 Sr at 3.28 to 3.32 Å, and lies 1.2 Å off the site. At a charge of 0 the defect has the trapped hole. It is shared by two Bi, which close from 4.82 to 4.62 Å and hold 39% and 28% of its orbital.", "Formation energy, not settled: 1.25 eV with the Fermi level in mid-gap (1.70 eV at the valence-band top and 0.26 eV at the conduction-band bottom), under the conditions of growth that favour the defect most, with chemical potentials, counted from the elements at 0 K, of −4.67 eV for O and −1.96 eV for I, in equilibrium with solid SrI₂ from the Materials Project, solid Sr₃BiI₃ from Alexandria, solid SrBiI from Alexandria and solid Sr₄OI₆ from the Materials Project. These energies put the crystal 7 meV per atom above its competing phases of other formulas, which is within the functional's error, so it is taken as level with them, which narrows the chemical potentials' range or fixes them.", "At a charge of 0 the defect can capture an electron from the conduction-band bottom, which frees 1.44 eV. Its luminescence isn't settled, since its levels aren't, so these numbers are only for information. The atoms then move, by 4.6 amu^½ Å in mass-weighted distance, and give 0.33 eV to phonons, so the emission peaks at 1.10 eV. Of that relaxation, 0.15 eV is the correction for the cell's size, mostly for the ions' polarisation beyond it. The motion and its forces are only those within the cell. By the forces that set off that motion, the phonons' mean energy is 15 meV, and so the Huang–Rhys factor is 22. That makes the band 0.17 eV wide at half its height in the cold, and 0.31 eV at 300 K. The two states' parabolas cross 0.91 eV up, which is the classical barrier to capture without light. Any error in HSE06's gap passes into these energies.", "At a charge of +1 at least one starting structure didn't settle, or rearranged the whole cell, and is left out."]}, "run_times": {"this_property": ["Our DFT code, r²SCAN single point, 2 runs (10 atoms): 7 s (24 k-points) and 32 s (96 k-points) on 4 vCPUs.", "Our DFT code, r²SCAN single point with band energies (10 atoms, 24 k-points, bands at 74 k-points): 14 s on 16 vCPUs (Intel Xeon).", "Our DFT code, r²SCAN single point with band energies, 2 runs (10 atoms): 13 s (48 k-points, bands at 4 k-points) and 30 s (24 k-points, bands at 37 k-points) on 4 vCPUs (Intel Xeon).", "Our DFT code, HSE06 single point with band energies (10 atoms, 30 k-points, bands at 2 k-points): 2.5 min on 16 vCPUs (Intel Xeon).", "Our DFT code, r²SCAN DFPT Γ-point phonons, permittivity and Born charges with their ground state (10 atoms, 36 k-points, further k-points of its own for the field's response): 2.2 min on 16 vCPUs (Intel Xeon).", "pydefect, finite-size charge corrections, 13 runs: 2 to 4 s each on 4 vCPUs, summing to 31 s.", "Its runs, timed or not, include those on the perfect crystal, and any on an element, but not those behind its hull of competing phases."]}}